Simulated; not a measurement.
{"formula": "InPS4", "space_group": "I-4", "property": "Pockels effect", "method": {"name": "r²SCAN perturbation theory for χ⁽²⁾, the Raman tensors, the Born charges and the vibrations at Γ, in a clamped cell at 0 K and at low optical frequency", "program": "The DFT code, with our own scripts for combining those by Veithen, Gonze and Ghosez's formula", "known_error": "In our tests on ten bulk crystals with gaps over 1.5 eV in r²SCAN, a main entry was typically 16% from the measured one and 0.6 to 1.3 times it, but three or four times off against films of AlN and GaN, and other entries were rougher."}, "notes": ["r is in Voigt's notation, with x, y and z along a, b and c. Symmetry gives the entries that aren't listed, and all change sign in the inverted crystal.", "Each largest value is over all polarisations of the light and directions of the field. The field's sense, which isn't given, is the one that makes r positive, and its parts' signs follow that.", "A field E changes the refractive index n by −n³rE/2.", "The remaining notes are on the crystal's structure and ground state.", "The gap in r²SCAN is typically 20 to 30% too narrow, by our tests."], "caution": "The crystal's structure or ground state is in some doubt; see the notes after the results.", "structure": {"cell": {"a": 5.757, "c": 9.043}, "sites": [["In", "2a", 0, 0, 0], ["P", "2c", 0, 0.5, 0.25], ["S", "8g", 0.1953, 0.2688, 0.3693]], "relaxed_in": "r²SCAN", "starting_structure": "a measured one from the Crystallography Open Database"}, "values": {"largest_r_pm_per_V": 6.56, "largest_n3r_pm_per_V": 75.7, "largest_n3r_over_the_permittivity_along_the_field_pm_per_V": 9.25, "of_the_largest_r": {"light_polarised": "at θ = 57° from z and φ = 22° from x", "field": "at θ = 51° from z and φ = 28° from x", "electrons_part_pm_per_V": 4.99, "ions_part_pm_per_V": 1.57, "clamped_permittivity_along_the_field": 8.65, "vibrations_that_give_most": [{"frequency_cm-1": 84, "part_pm_per_V": 1.21, "kinetic_energy": "81% on S and 17% on In"}, {"frequency_cm-1": 113, "part_pm_per_V": 0.66, "kinetic_energy": "51% on In and 47% on S"}]}, "of_the_largest_n3r_over_the_permittivity": {"light_polarised": "at θ = 50° from z and φ = 22° from x", "field": "at θ = 70° from z and φ = 28° from x", "refractive_index": 2.265, "r_pm_per_V": 6.33, "electrons_part_pm_per_V": 4.83, "ions_part_pm_per_V": 1.5, "clamped_permittivity_along_the_field": 7.95, "vibrations_that_give_most": [{"frequency_cm-1": 84, "part_pm_per_V": 1.58, "kinetic_energy": "81% on S and 17% on In"}, {"frequency_cm-1": 113, "part_pm_per_V": 0.3, "kinetic_energy": "51% on In and 47% on S"}]}, "r_pm_per_V": {"r41": 4.25, "r13": 4.21, "r63": 4.17, "r51": 3.56}, "electrons_parts_pm_per_V": {"r41": 2.98, "r13": 3.19, "r63": 3.14, "r51": 3.04}, "ions_parts_pm_per_V": {"r41": 1.26, "r13": 1.02, "r63": 1.03, "r51": 0.53}, "refractive_indices_for_light_polarised": {"across c": 2.242, "along c": 2.299}}, "measured": ["Measured: refractive index 2.4253 (at 508.6 nm, in the basal plane).", "Measured: refractive index 2.5125 (at 508.6 nm, along c).", "Measured: refractive index 2.3784 (at 577 nm, in the basal plane).", "Measured: refractive index 2.4159 (at 643.8 nm, along c)."], "ground_state": {"method": "r²SCAN", "program": "dft", "energy_above_hull_meV_per_atom": 0, "magnetic_order": "none"}, "notes_on_the_results": {"notes": ["The electrons' response keeps r²SCAN's own gap, which is about 2.9 eV on its k-mesh, though a mesh can miss the band edges. The cell is clamped, as above its acoustic resonances, so the part that a piezoelectric strain adds is left out.", "The product n³r is largest for about the same light and field as r.", "The remaining notes are on the crystal's structure and ground state.", "Learned potentials relaxed some other structures of this formula and put them higher, and DFT didn't calculate them, so one may still be lower."]}, "run_times": {"this_property": ["r²SCAN DFPT Raman tensors and χ⁽²⁾ with their ground state (6 atoms, 4×4×4 k-mesh, further k-points of its own for the field's response): 37 s on 16 vCPUs (AMD EPYC).", "r²SCAN DFPT Γ-point phonons, permittivity and Born charges with their ground state (6 atoms, 5×5×5 k-mesh, further k-points of its own for the field's response): 17 s on 16 vCPUs (AMD EPYC).", "Together these used 14 vCPU-minutes."]}}